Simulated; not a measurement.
{"formula": "BiInTe2", "space_group": "R3m", "property": "surface energy and work function", "of": {"face": "(0 1 -1 2)", "terminations": ["half a plane of In, with Te at 1.71 Å beneath it as cut", "half a plane of In, with Te at 0.62 Å beneath it as cut"]}, "method": {"name": "r²SCAN+rVV10 on a slab", "program": "dft", "known_error": "In our r²SCAN tests, work functions were 0.2 eV too low on average and up to 0.7 (37 faces of 16 crystals), and five elements' mean surface energies within 21% of measurement; compounds' are untested."}, "notes": ["The surface stress is rough: in our test on one face of a metal, it went from 0.8 to 1.9 N/m with the mesh and the thickness.", "The cut leaves half of one plane on each side, and a face that ends in a whole plane can have very different values.", "The cut breaks 8.0 In–Te (3.24 to 3.49 Å) and 5.3 Bi–Te (3.12 to 3.19 Å) bonds per nm², for the two new faces together.", "The slab's two sides differ, so its energy and stress are their means, and any pair of numbers is in the order of the terminations.", "The slab is bare and stoichiometric. A learned potential (PET-OMat) chose its cut and starting positions, from which r²SCAN+rVV10 relaxed it, with its middle held. A reconstruction may have been missed, and no other thickness was tried.", "The values leave out spin–orbit coupling."], "caution": "The crystal's structure or ground state is in some doubt; see the notes after the results.", "structure": {"cell": {"a": 4.412, "c": 24.324}, "sites": [["Bi", "3a", 0, 0, 0], ["In", "3a", 0, 0, 0.1724], ["Te", "3a", 0, 0, 0.4075], ["Te", "3a", 0, 0, 0.5879]], "relaxed_in": "r²SCAN+rVV10", "starting_structure": "a calculated one from the Alexandria database", "slab": {"atoms": 32, "thickness_A": 14.6, "surface_cell": {"a": 4.41, "b": 17.0, "gamma": 90.0}}}, "values": {"mean_surface_energy_J_per_m2": 0.42, "work_function_eV": [4.15, 4.39], "mean_tensile_surface_stress_averaged_over_directions_N_per_m": 0.1, "outer_atoms_move_out_from_slab_middle_A": [{"In": -0.32}, {"In": -0.15}]}, "ground_state": {"method": "r²SCAN+rVV10", "program": "dft", "energy_above_hull_meV_per_atom": 90, "magnetic_order": "none"}, "notes_on_the_results": {"notes": ["Another cut of this face gives 0.4 J/m², as the mean of its two sides.", "The remaining notes are on the crystal's structure and ground state.", "Another structure of this formula, one built by analogy with a form of TlBiTe₂, in space group R-3m, lies 45 meV per atom below the crystal.", "The ground state's bands, in r²SCAN+rVV10, touch or overlap only slightly, and that functional can close a real gap."]}, "run_times": {"this_property": ["The learned potential PET-OMat, first guess at the structure, which DFT may not use (4 atoms): 9 s on 4 vCPUs (AMD EPYC).", "The learned potential PET-OMat, screening and relaxations of candidate slabs, 3 runs (at most 112 atoms): from 43 s (1 face) to 2.4 min (12 faces) on 16 vCPUs (AMD EPYC), summing to 3.9 min.", "r²SCAN+rVV10 relaxation in a fixed cell, 5 runs (cell with vacuum): from 36 s (16 atoms, 45 k-points, 5 steps) to 2.2 min (32 atoms, 25 k-points, 6 steps) on 16 vCPUs (AMD EPYC), summing to 6.5 min.", "r²SCAN+rVV10 single point, 8 runs: from 31 s (8 atoms, 832 k-points) to 95 s (32 atoms, 52 k-points, cell with vacuum) on 16 vCPUs (AMD EPYC), summing to 6.8 min.", "r²SCAN+rVV10 single point, 2 runs (4 atoms, 1,638 k-points): 97 s to 1.7 min each on 4 vCPUs (AMD EPYC).", "r²SCAN+rVV10 single point with band energies, 4 runs (cell with vacuum): from 48 s (16 atoms, 104 k-points, bands at 26 k-points) to 2.5 min (32 atoms, 49 k-points, bands at 20 k-points) on 16 vCPUs (AMD EPYC), summing to 5.7 min.", "Together these used 6.3 vCPU-hours.", "These runs were for 5 cuts of its faces together."]}}